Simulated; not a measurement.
{"formula": "WMo3Cr4", "space_group": "Pmmm", "property": "Bader charges", "method": {"name": "r²SCAN, with Bader's analysis of the density", "program": "our DFT code", "known_error": "In our tests on over 100 crystals, our DFT code's and VASP's mean charges of an element differed by 0.01 e in the median, and by about 0.3 e at most, in perchlorates, where our DFT code's match a calculation with all the electrons."}, "notes": ["Sites are numbered by element in the order of the structure's list, and are given only where an element's atoms differ by 0.05 e or more.", "A Bader charge is not an oxidation state: in a salt it's usually smaller, and in an alloy it also counts how the atoms share the space.", "Our own script averages the atoms' charges, and gives any maximum of the density on a bond between two like atoms of a non-metal or metalloid to those atoms.", "Electrons between the atoms, as in an electride, count as an atom's unless the density has a maximum there.", "The values leave out spin–orbit coupling.", "The remaining notes are on the crystal's structure and ground state.", "r²SCAN puts the magnetic metals Cr, Fe and Co too low in energy beside many of their compounds, so one that has been made can seem unstable, most of all where that element is among its competing phases."], "caution": "The crystal's structure or ground state is in some doubt; see the notes after the results.", "structure": {"cell": {"a": 3.01, "b": 4.258, "c": 8.515}, "sites": [["W", "1a", 0, 0, 0], ["Mo", "1c", 0, 0, 0.5], ["Mo", "2r", 0, 0.5, 0.2498], ["Cr", "1f", 0.5, 0.5, 0], ["Cr", "1h", 0.5, 0.5, 0.5], ["Cr", "2s", 0.5, 0, 0.2503]], "relaxed_in": "r²SCAN", "starting_structure": "a calculated one from the Alexandria database"}, "values": {"mean_charges_e": {"W": -0.36, "Mo": -0.15, "Cr": 0.2}, "charges_of_unlike_sites_e": {"Mo1": -0.18, "Mo2": -0.13}, "mean_basin_volumes_Å3": {"W": 17.1, "Mo": 15.8, "Cr": 11.2}}, "ground_state": {"method": "r²SCAN", "program": "our DFT code", "energy_above_hull_meV_per_atom": 173, "magnetic_order": "ferrimagnetic"}, "notes_on_the_results": {"notes": ["The remaining notes are on the crystal's structure and ground state.", "DFT often gives a metal weak moments that the real one lacks, so this one's may not be real."]}, "run_times": {"this_property": ["Our DFT code, r²SCAN single point with Bader charges (8 atoms, 800 k-points, spin-polarised): 44 s on 16 vCPUs (AMD EPYC)."]}}